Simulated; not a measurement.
{"formula": "NH4F·NH3", "space_group": "Pca2_1", "property": "band gap", "method": {"name": "HSE06, without phonons or spin–orbit coupling, but for the values that name the coupling", "program": "dft", "known_error": "In our tests on crystals of molecules or rare-gas atoms, HSE06's gap was 2 to 4.6 eV narrower than our G₀W₀'s and 3.8 narrower than one measured band gap, though 0.3 above one edge of absorption."}, "values": {"band_gap_eV": 6.54, "gap_type": "direct", "valence_top_at": "Γ", "conduction_bottom_at": "Γ", "least_direct_gap_eV": 6.54, "band_gap_with_spin_orbit_eV": 6.54}, "structure": {"cell": {"a": 8.044, "b": 5.58, "c": 7.344}, "sites": [["N", "4a", 0.1654, 0.0554, 0], ["N", "4a", 0.1627, 0.4677, 0.381], ["H", "4a", 0.0612, 0.1011, 0.076], ["H", "4a", 0.0596, 0.4112, 0.3126], ["H", "4a", 0.1259, 0.5723, 0.4874], ["H", "4a", 0.1318, 0.9568, 0.8858], ["H", "4a", 0.2269, 0.2143, 0.9565], ["H", "4a", 0.2317, 0.5733, 0.2966], ["H", "4a", 0.2477, 0.9552, 0.078], ["F", "4a", 0.1051, 0.8029, 0.6915]], "relaxed_in": "r²SCAN+rVV10", "starting_structure": "a calculated one from the Materials Project"}, "ground_state": {"method": "r²SCAN+rVV10", "program": "dft", "energy_above_hull_meV_per_atom": 0, "band_gap_eV": 5.3, "magnetic_order": "none"}, "notes_on_the_results": {"notes": ["Spin–orbit coupling doesn't change the gap in r²SCAN on this structure, and so is taken not to change HSE06's."]}, "run_times": {"this_property": ["HSE06 single point (40 atoms, 16 k-points): 13 s on 16 vCPUs (AMD EPYC).", "r²SCAN single point (40 atoms, 36 k-points): 16 s on 4 vCPUs (AMD EPYC).", "r²SCAN single point (40 atoms, 120 k-points): 10 s on 16 vCPUs (AMD EPYC).", "r²SCAN single point with band energies (40 atoms, 36 k-points, bands at 55 k-points): 11 s on 16 vCPUs (AMD EPYC).", "r²SCAN single point with band energies (40 atoms, 36 k-points, bands at 4 k-points): 16 s on 4 vCPUs (AMD EPYC).", "r²SCAN+SOC single point with band energies (40 atoms, 36 k-points, with a search for the band edges over many further k-points): 32 s on 16 vCPUs (AMD EPYC).", "Together these used 20 vCPU-minutes.", "Of these, the runs added for a study of the band edges with spin–orbit coupling (methods run: r²SCAN, r²SCAN+SOC) used 16 vCPU-minutes.", "A calculation may also rest on runs that weren't added for it."]}}